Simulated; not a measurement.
{"formula": "MgCO3", "space_group": "R-3c", "property": "the elastic constants, and the bulk, shear and Young's moduli", "method": {"name": "small strains, starting from the crystal as relaxed in r²SCAN", "program": "VASP 6.6.1", "run_in": "r²SCAN", "as_run": ["VASP strained the relaxed crystal, in r²SCAN."], "by_quantity": ["bulk modulus: r²SCAN, Hill's mean"], "in_general": "The cell is strained slightly along each independent direction, its atoms are relaxed, and the elastic constants are read from the stresses, in the ground state's own method and magnetic order. The moduli are Hill's means for a dense polycrystal at 0 K. They say how a perfect crystal gives at first, and nothing of when it yields or breaks. Our DFT code, VASP or ABINIT gives the forces and stresses, and our own scripts fit the constants to them. Outside our DFT code they also relax the atoms, and they correct VASP's stress for its cutoff."}, "notes": ["VASP strained the relaxed crystal, in r²SCAN."], "values": {"bulk_modulus_in_GPa": 120, "shear_modulus_in_GPa": 74, "Young's_modulus_in_GPa": 183}, "structure": {"cell": {"a": 4.627, "c": 14.916}, "sites": [["Mg", "6b", 0, 0, 0], ["C", "6a", 0, 0, 0.25], ["O", "18e", 0.2776, 0, 0.25]], "relaxed_in": "r²SCAN", "starting_structure": "a measured one from the Crystallography Open Database"}, "notes_on_the_results": {"notes": ["Elastic constants in GPa (atoms relaxed under strains of about 1%, x along a and y in the plane of a and b): C₁₁ = 276, C₁₂ = 77.6, C₁₃ = 62.2, C₃₃ = 164, C₄₄ = 60.5, C₁₄ = 21.4.", "A polycrystal, by Hill's mean: bulk modulus 120 GPa, shear modulus 73.6 GPa, Young's modulus 183 GPa, Poisson's ratio 0.25."]}, "run_times": {"this_calculation": ["The learned potential PET-OMat, finite-difference Hessian to precondition DFT's relaxation, 4 runs (10 atoms): 9 to 10 s each on 4 vCPUs (AMD EPYC), summing to 38 s.", "VASP, r²SCAN relaxation in a fixed cell for the elastic constants, 4 runs (10 atoms, 200 k-points): from 1.8 min (2 steps) to 3.6 min (3 steps) on 16 vCPUs, summing to 9.9 min.", "Together these used 2.7 vCPU-hours."]}}